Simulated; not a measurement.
{"what": "Modifying a surface, as before an etch: added HCl, on bare hexagonal La₂O₃(0001)", "coverage": "2 HCl molecules in the cell, which is 1.7 per nm², or 2/9 for each (1×1) cell of the unreconstructed face", "series": "The coverage changes, through 1, 2, 4, 7, 9 and 14 in the cell.", "method": "Plane-wave PAW DFT in our DFT code, with a smooth cutoff centred on 570 eV, a Γ-centred 2×2 mesh, a dipole correction, and Gaussian smearing of 0.02 eV, extrapolated to zero. Slabs and gases were relaxed in r²SCAN+rVV10. RPBE, rev-vdW-DF2 and HSE06 are single points on the r²SCAN+rVV10 structures and lattice, and of those only rev-vdW-DF2 has dispersion. The cell keeps the untreated lattice, so a modified layer can be strained. Energies have no zero-point, thermal or spin–orbit terms, and none is a barrier. Each slab's energy had a search for lower electronic states, spin-polarised ones included (a lighter one in HSE06). Each gas is the lowest of a few shapes, in each functional's own lowest spin, which needn't be the measured ground state.", "starting_surface": "La₃₆O₅₄, over 120.3 Å². The slab was cut from the bulk crystal, with 2 layers of five planes, of which the lowest is held. Its back is bare and relaxed.", "search": "Basin hopping with short anneals, on the learned potentials PET-MAD-XS and PET-MAD-S (1.6), which have no spin, tried 4,557 structures, with the added atoms on the surface, in its bonds and beneath it. From the lowest, 200 more were tried on another learned potential. The lowest structures at a neighbouring coverage (after a further search) and with other added elements were also tried here, first on a learned potential. The surface's own atoms could move, but none was added or lost. A structure didn't count if a molecule had come off (but for a hydride that hydrogen bonds hold), if two like added atoms had bonded, if one lay among the held atoms, or if it stood over 6 Å above the starting top. DFT calculated 20 of them and relaxed 18, with PET-MAD-S choosing the optimiser's steps. The lowest in this cell needn't be the real surface's form, nor one that it can reach.", "known_errors": "This surface's values haven't been checked against measurements. On elemental metals, r²SCAN+rVV10 overbound 14 measured adatoms by a mean 12% of their bonds (0.41 eV), and RPBE erred by 5%. Against nine measured enthalpies of reactions among main-group gases, the bare electronic energies were off by a mean 2% (0.16 eV) in r²SCAN+rVV10, 8% in RPBE, 5% in rev-vdW-DF2 and 2% in HSE06. Against four of tungsten's fluorides, which also lack spin–orbit coupling, r²SCAN+rVV10 overbound by a mean 7% (0.9 eV). Removal energies haven't been checked against measurements, and aren't etch rates. They can jump by several eV between coverages, with how well the hole heals. Of about 1,600 whose remaining atoms another calculation also reached, a fifth were over 10% lower with the rest in its lowest known form. RPBE's removal energies can be far below the others'. In one test each on Si, TiN and HfO₂, relaxing the slabs in RPBE at its own volume raised them by 1, 5 and 19% (up to 0.65 eV), which closed under a fifth of that difference. A second search, twice as hard and from another seed, ended over 0.05 eV a cell above or below the first in 3 of 78 plain overlayers, and in 33 of 76 rebuilt layers. Those 33 differed by a median 3% of the mean reaction energy (0.04 eV), and four by over 10%. On the same structures and one k-point, VASP differed from our DFT code by a mean 0.7% in both 173 reaction energies (0.01 eV) and 100 removal energies (0.03 eV).", "lowest_structure_in_r²SCAN+rVV10": "The added atoms lie on the surface, and break none of its back bonds. Still whole: 0 of the 2 HCl. New bonds among the surface's own atoms: 3 La–O.", "reaction_energies_eV (negative is downhill)": [{"reaction": "HCl(g) → HCl(surface, split or whole)", "mean_from_the_starting_surface": {"r²SCAN+rVV10": -2.1, "RPBE": -1.31, "rev-vdW-DF2": -1.82, "HSE06": -1.93}, "methods_on_its_sign": "they agree", "mean_from_1_to_2_in_the_cell": {"r²SCAN+rVV10": -2.21, "RPBE": -1.36, "rev-vdW-DF2": -1.93, "HSE06": -2.05}}], "taking_off_an_atom": {"about": "The energy to take one atom of the surface into the gas, alone or with ligands from within 5 Å. PET-MAD-S ranked up to 12 unlike atoms that have enough within that reach, mostly with only their own and the nearest others, and DFT relaxed what the easiest of those left behind. That had no further search, so each value is an upper bound on its reaction's energy in this cell. A lone atom was taken from a modified site. Bonds and moves are net changes, since a like atom can drop into the hole. Only these products were tried.", "from_this_surface": [{"leaves_as": "H₂O(g)", "its_unpaired_electrons_in_r²SCAN+rVV10": 0, "energy_eV": {"r²SCAN+rVV10": 1.51, "RPBE": 0.86, "rev-vdW-DF2": 1.32, "HSE06": 1.32}, "methods_on_the_sign": "they agree", "bonds_cut": {"La–O": 4, "O–H": 2}, "net_bonds_gained_by_the_rest": {"La–O": 1}, "its_ligands": "It had none of its 2 ligands, and took 2 from other atoms.", "atoms_tried": 6, "largest_move_of_the_rest_Å": 2.21}]}, "the_modified_layer": {"about": "All in r²SCAN+rVV10, as means over each group. For the surface's own atoms, two numbers are the values before and after the modification. Bonds are judged by distance. A back bond joins two of the starting surface's atoms, other than H and terminal groups, and counts as broken once it's 25% longer or another atom has gone into it. ICOHP (more negative for a stronger covalent bond, and not a bond energy) and the bond order ICOBI come from our DFT code's own, still provisional projection, and compare only between bonds of the same elements. Bader's charges are left out where their basins are in doubt. Löwdin's depend on the projection, and show only trends. An H on an anion can lie near enough to La to count as bonded to it, here and in the removals, which is only a contact.", "added_atoms": [{"atoms": "1 Cl, bonded to 3 La", "height_over_those_Å": 2.08, "Bader_charge_e": -0.78, "Löwdin_charge_e": -0.41, "Cl–La": {"length_Å": 3.093, "range_Å": [2.96, 3.23], "ICOHP_eV": -1.91, "ICOBI": 0.3}}, {"atoms": "1 Cl, bonded to 3 La", "height_over_those_Å": 2.05, "Bader_charge_e": -0.78, "Löwdin_charge_e": -0.38, "Cl–La": {"length_Å": 3.036, "range_Å": [2.92, 3.13], "ICOHP_eV": -2.09, "ICOBI": 0.33}}, {"atoms": "2 H, bonded to 1 O", "height_over_those_Å": 0.94, "Bader_charge_e": 0.56, "Löwdin_charge_e": 0.39, "H–O": {"length_Å": 0.964, "ICOHP_eV": -9.4, "ICOBI": 0.82}}], "lowest_and_highest_added_atom_over_the_starting_top_Å": [1.45, 1.55], "mean_distance_to_the_nearest_like_added_atom_Å": {"H": 3.88, "Cl": 3.95}, "the_surface's_atoms": [{"atoms": "4 La, bonded to 1 Cl of the added atoms", "rise_Å": 0.03, "Bader_charge_e": [2.09, 2.1], "change_of_Löwdin_charge_e": -0.02, "back_bonds_an_atom": {"before": 6.0, "kept": 6.0}, "kept_back_bonds": {"to": "O", "length_Å": [2.535, 2.561], "ICOHP_eV": [-3.24, -3.06], "ICOBI": [0.497, 0.452]}}, {"atoms": "1 La, bonded to 2 Cl of the added atoms", "rise_Å": 0.14, "Bader_charge_e": [2.09, 2.11], "change_of_Löwdin_charge_e": -0.03, "back_bonds_an_atom": {"before": 6.0, "kept": 6.0}, "kept_back_bonds": {"to": "O", "length_Å": [2.535, 2.63], "ICOHP_eV": [-3.24, -2.76], "ICOBI": [0.497, 0.406]}}, {"atoms": "2 O, bonded to 1 H of the added atoms", "rise_Å": 0.57, "Bader_charge_e": [-1.38, -1.33], "change_of_Löwdin_charge_e": -0.07, "back_bonds_an_atom": {"before": 3.0, "kept": 3.0}, "kept_back_bonds": {"to": "La", "length_Å": [2.347, 2.585], "ICOHP_eV": [-4.56, -2.59], "ICOBI": [0.679, 0.347]}}], "broken_back_bonds_in_the_cell": 0}, "levels_eV": {"about": "The edges are the highest filled and lowest empty levels on the mesh, from the vacuum over the top face. The whole slab's are often states of its untreated back, so the upper half's take only levels with a third or more of their weight above about the starting slab's middle, and can jump by 1 eV or more as a level crosses that share. They are a thin slab's, which may be surface states, and aren't the bulk's ionisation energy or electron affinity.", "edges": {"r²SCAN+rVV10": {"before": {"whole_slab": [-5.77, -1.34], "upper_half": [-5.77, -1.35]}, "after": {"whole_slab": [-5.98, -1.82], "upper_half": [-5.98, -1.82]}}, "HSE06": {"before": {"whole_slab": [-6.39, -1.05], "upper_half": [-6.39, -1.05]}, "after": {"whole_slab": [-6.61, -1.57], "upper_half": [-6.61, -1.57]}}}, "rise_of_the_vacuum_level_over_the_held_atoms'_potential": {"r²SCAN+rVV10": 0.38, "RPBE": 0.41, "rev-vdW-DF2": 0.35, "HSE06": 0.37}}, "other_structures": {"others_that_r²SCAN+rVV10_relaxed_to_within_0.01_to_0.2_eV_a_cell": 8, "some_with_other_sites_or_bonds (which needn't be the next lowest)": [{"r²SCAN+rVV10_energy_above_this_one_eV_a_cell": 0.01, "added_atoms": "2 H bonded to 1 O; 1 Cl bonded to 2 La; 1 Cl bonded to 3 La. Broken bonds of the surface's own: 0. New ones: 3."}]}, "structure": {"about": "Relaxed in r²SCAN+rVV10, in Cartesian Å, and without its 54 deepest atoms.", "cell": [[11.786, 0.0, 0.0], [-5.893, 10.207, 0.0], [0.0, 0.0, 30.0]], "added": ["Cl 11.54 0.02 13.82", "H 3.89 2.23 13.82", "Cl 1.71 9.83 13.77", "H 7.77 2.16 13.73"], "others": ["O 3.87 2.22 12.85", "O 7.82 2.48 12.82", "O 1.95 5.66 12.49", "O -2.00 5.70 12.41", "O 5.86 5.74 12.36", "O -3.79 8.98 12.24", "La 9.71 1.07 11.80", "La 5.96 7.98 11.78", "La -0.03 4.60 11.74", "La 1.86 1.02 11.73", "La 3.90 4.60 11.72", "La 7.82 4.65 11.71", "La 5.89 1.08 11.65", "La 1.93 7.79 11.64", "O -0.11 2.30 11.56", "La -2.04 7.81 11.50", "O 3.88 9.00 11.35", "O -0.06 8.98 11.31", "O 5.84 3.28 10.37", "O 7.80 0.61 10.36", "O 3.75 0.41 10.30", "O 7.82 6.75 10.26", "O 0.05 6.39 10.22", "O 2.22 3.48 10.21", "O 9.46 3.57 10.20", "O 3.84 6.44 10.19", "O -5.61 10.09 10.11", "La 4.00 9.09 8.78", "La 0.02 2.23 8.78", "La 0.01 9.13 8.73", "La 1.98 5.60 8.69", "La 3.90 2.29 8.69", "La 7.85 2.32 8.69", "La -3.95 9.12 8.68", "La -1.96 5.59 8.67", "La 5.85 5.67 8.67"]}, "run_times": ["r²SCAN+rVV10 relaxation of the starting surface in our DFT code, with other functionals' single points (90 atoms): 2,592 s on 16 vCPUs (Intel Xeon).", "r²SCAN+rVV10 relaxations of a gas in our DFT code, with other functionals' single points, 2 runs (2 to 3 atoms): 291 to 800 s each on 8 vCPUs (AMD EPYC).", "relaxations with the treatment undone, on the learned potential PET-MAD-S (1.6): 33 s on 16 vCPUs (AMD EPYC 9755).", "HSE06 single points in our DFT code, from r²SCAN+rVV10's states, 2 runs (90 to 94 atoms): 48 to 72 s each on one H100.", "basin hopping on the learned potentials PET-MAD-XS and PET-MAD-S (1.6), 3 runs (94 atoms): 801 to 1,238 s each on 16 vCPUs (AMD EPYC, Intel Xeon).", "random changes to structures, with no calculation: 7 s on 4 vCPUs (Intel Xeon).", "relaxations with a learned potential, and not DFT, 4 runs (94 atoms): 2 to 38 s each on one shared H100.", "r²SCAN+rVV10 relaxations of a coverage's candidates in our DFT code, with other functionals' single points (94 atoms): 3,404 s on 16 vCPUs (AMD EPYC).", "r²SCAN+rVV10 relaxations of the surfaces that products leave behind, in our DFT code, with other functionals' single points (91 atoms): 1,561 s on 16 vCPUs (Intel Xeon)."]}